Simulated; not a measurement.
{"formula": "CaCrTeO6", "space_group": "P-31c", "property": "surface energy and band edges", "of": {"face": "(0 0 0 1)", "termination": "half a plane of Ca, with 3 O at 1.46 Å beneath it as cut"}, "method": {"name": "r²SCAN on a slab, with HSE06 for the band edges that are marked so", "program": "dft", "known_error": "Magnets with a gap are untested, and on ten faces of other crystals ionisation energies were on average 0.8 eV too low in r²SCAN and 0.4 eV off in HSE06, and up to 1.7 and 1.1 too low."}, "notes": ["The slab was started in the crystal's magnetic order, and no other was tried at the face.", "The band edges are the crystal's own, and leave out the face's states in the gap.", "The moments are sizes, for each element's outermost atoms, however deep those lie. Each is within a sphere whose radius is about 0.4 of its atom's shortest bond, so a change in that bond at the face changes the value by that alone.", "The cut leaves half of one plane on each side, and a face that ends in a whole plane can have very different values.", "The cut breaks 13.4 Ca–O (2.38 to 2.42 Å) bonds per nm², for the two new faces together.", "The slab's atoms weren't shaken in DFT, so any distortion that orders the orbitals at the face may have been missed. In our tests with a U on six faces whose ions have a choice of orbitals, shaking lowered two surface energies, by 12 and 23%.", "The slab is bare and stoichiometric. A learned potential (PET-OMat) chose its cut and starting positions, from which r²SCAN relaxed it, with its middle held. A reconstruction may have been missed.", "The values leave out spin–orbit coupling.", "The remaining notes are on the crystal's structure and ground state.", "r²SCAN can choose the wrong magnetic order, or give one to a crystal that really has none."], "caution": "The crystal's structure or ground state is in some doubt; see the notes after the results.", "values": {"surface_energy_J_per_m2": 0.87, "ionisation_energy_eV": 4.56, "electron_affinity_eV": 3.68, "ionisation_energy_hse06_eV": 5.95, "electron_affinity_hse06_eV": 3.13, "gap_at_face_eV": 0.57, "filled_surface_states_above_valence_top_eV": 0.3, "tensile_surface_stress_averaged_over_directions_N_per_m": -1.6, "outer_atoms_move_out_from_slab_middle_A": {"Ca": -0.54}, "moment_within_spheres_of_topmost_atoms_μB": {"Cr": 1.61}, "their_moment_within_spheres_in_the_crystal_μB": {"Cr": 1.64}}, "structure": {"cell": {"a": 5.083, "c": 10.082}, "sites": [["Ca", "2b", 0, 0, 0], ["Cr", "2c", "1/3", "2/3", 0.25], ["Te", "2d", "2/3", "1/3", 0.25], ["O", "12i", -0.0021, 0.373, 0.6444]], "relaxed_in": "r²SCAN", "starting_structure": "a calculated one from the Alexandria database", "slab": {"atoms": 108, "thickness_A": 30.2, "surface_cell": {"a": 5.05, "b": 8.86, "gamma": 88.8}}}, "ground_state": {"method": "r²SCAN", "program": "dft", "energy_above_hull_meV_per_atom": 17, "magnetic_order": "antiferromagnetic"}, "notes_on_the_results": {"notes": ["Another cut of this face gives 0.87 J/m².", "The remaining notes are on the crystal's structure and ground state.", "In its magnetic order, a distortion strains the crystal by up to 1.7% and shifts atoms by up to 0.06 Å, which is averaged out in the structure that is given.", "Without a U, the gap in r²SCAN of a compound with moments on an open d shell can be several times too narrow."]}, "run_times": {"this_property": ["The learned potential PET-OMat, first guess at the structure, which DFT may not use (36 atoms): 9 s on 4 vCPUs (Intel Xeon).", "The learned potential PET-OMat, screening and relaxations of candidate slabs, 5 runs: from 11 s (at most 96 atoms) to 13 min (at most 200 atoms, 9 faces) on 16 vCPUs (AMD EPYC), summing to 22 min.", "r²SCAN relaxation in a fixed cell, 10 runs (spin-polarised, cell with vacuum): from 82 s (72 atoms, 15 k-points, 7 steps) to 9.6 min (144 atoms, 12 k-points, 6 steps) on 16 vCPUs (AMD EPYC), summing to 51 min.", "r²SCAN relaxation in a fixed cell (216 atoms, 12 k-points, spin-polarised, cell with vacuum, 8 steps): 13 min on 32 vCPUs (AMD EPYC).", "r²SCAN single point, 16 runs (spin-polarised): from 30 s (36 atoms, 72 k-points) to 12 min (144 atoms, 30 k-points, cell with vacuum) on 16 vCPUs (AMD EPYC), summing to 52 min.", "r²SCAN single point (216 atoms, 30 k-points, spin-polarised, cell with vacuum): 17 min on 32 vCPUs (AMD EPYC).", "r²SCAN single point with band energies (216 atoms, 30 k-points, bands at 14 k-points, spin-polarised, cell with vacuum): 26 min on 32 vCPUs (Intel Xeon).", "r²SCAN single point with band energies, 6 runs (spin-polarised): from 13 s (36 atoms, 16 k-points, bands at 1 k-point) to 10 min (180 atoms, 9 k-points, bands at 14 k-points, cell with vacuum) on 16 vCPUs (AMD EPYC), summing to 36 min.", "HSE06 single point with band energies (36 atoms, 16 k-points, bands at 2 k-points, spin-polarised): 90 s on 16 vCPUs (AMD EPYC).", "HSE06 single point, 4 runs (spin-polarised, cell with vacuum): from 8.4 min (72 atoms, 8 k-points) to 12 min (108 atoms, 4 k-points) on 16 vCPUs (AMD EPYC), summing to 41 min.", "Together these used 84 vCPU-hours.", "These runs were for 5 cuts of its faces together."]}}